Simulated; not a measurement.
{"material": "amorphous SiO₂/largely crystalline HfO₂ with an oxide layer of Te, at 10.9×10¹⁴ cations/cm²", "family": "thinner and thicker dipole layers between amorphous silica and largely crystalline hafnia", "design": {"dopant": "Te", "codopant": null, "share": 50, "cations": 12}, "added_cations_1e14_per_cm2": {"Te": 10.88}, "method": "Learned potentials made this structure. NEP89 quenched the two films, and PET-MAD relaxed them, and then, with every mass set to 25 u, melted the middle of the stack at 5000 K, held it at 3200 K for 4.5 ps, cooled it to 1400 K in 9 ps and then to 100 K, and relaxed it. r²SCAN at 500 eV (PAW, Γ point, dipole correction) then relaxed it for up to 12 steps, towards 0.12 eV/Å. Atoms tagged 0 stayed where the potentials put them, and those tagged 2 moved as one body. The undoped stacks' and crystalline oxides' values were calculated beforehand in the DFT code, with the same PAW files. A threshold shift is the vacuum step of a blank, which is the same stack with a layer of HfO₂, less this stack's. The blank's layer has as many cations as this one. What HSE06 adds to the blank is taken from a blank with eight. No cell was tested for whether bonds still join the silica to the hafnia.", "check_against_measurements": "At this dose the method failed its check. With La, Al and Y, mean shifts from the blank were 0.37 V off, where predicting no shift gives 0.29, though the three came out in the measured order. From the stack with no layer, which wasn't the check's zero, they were 0.20 V off. The measured values were interpolated or scaled from other doses, and the other elements and quantities are unchecked at this one. No measured shift was compared for Te.", "limits": "There is no silicon channel, gate metal or fixed charge, and the layer was put at the interface by hand. The potentials have no explicit long-range electrostatics. PET-MAD's energies favour large dipoles more than r²SCAN's do, so it probably exaggerates differences between layers. The slab's free faces can set its gap. The melt's height is fixed by an assumed volume for each oxide, which the added thickness mostly repeats.", "note": "This is one small glass. Its step scatters from glass to glass by 0.6 to 1.2 V, depending on the layer, so only the mean of many is a prediction. A state's shares are as the DFT code divides it among the atoms, and another division would give other shares.", "zero_of_the_shifts": "The blank only adds HfO₂ to HfO₂, which should shift nothing, yet its vacuum step lies 0.41 ± 0.05 V from that of the stack with no layer, for an unknown cause. So the zero of these shifts is unsure by about that much, and those from the blank were mostly more negative than the measured ones.", "threshold_shift_of_all_cells_V": {"mean": -0.941, "standard_error": 0.08, "cells": 128, "mean_from_the_stack_with_no_layer": -0.531}, "r2SCAN": {"vacuum_step_hafnia_less_silica_eV": -1.457, "slab_gap_eV": 3.298, "highest_filled_state_shares": {"Si": 0.0, "O": 0.78, "Hf": 0.01, "Te": 0.2}, "lowest_empty_state_shares": {"Si": 0.01, "O": 0.44, "Hf": 0.03, "Te": 0.52}, "threshold_shift_V": -0.305, "largest_force_left_eV_per_angstrom": 0.22, "dopants": {"Te": {"effective_coordination_number": 3.57, "oxygen_bond_angstrom": 1.955, "share_of_its_oxygens_on_Si": 0.18, "share_of_its_oxygens_on_Hf": 0.47}}, "Si_O_Si_bridges": 45, "oxygens_on_one_Si": 6, "O_O_bonds": 0}, "structure_from_the_learned_potentials": {"cell_angstrom": [10.5, 10.5, 32.0], "elements": "Si O O Si O O O O O O O O O O Si O O O O Si O Si O Si O O O Si O O Si O Si Si O O O O O Si O O Si Si Si Si Si O O O O O O Si Si O O O Si Si Si Si O O O O O O Si Si O O O O Hf O O Hf Hf O O Hf O O O O O Hf Hf O O Hf Hf O O Hf O O O O O Hf O O O Hf Hf Hf O O Hf O O O Hf O O O O O O O O Hf O Hf Hf Hf Hf O O O O O O O O Hf Hf Hf Hf O O O O O Te O O O O Te O Te O Te O O O Te O O Te O O Te O O O Te O Te Te Te O Te O O O O", "tags": "100111110011010010000000101011011001100100010100000110010011110011111001221221222221111112221121211121212221121212221122112211212111221212221111111111111111111111111111111111111111", "positions_angstrom": [[5.317, 5.155, 10.1], [6.033, 1.217, 6.477], [3.886, 8.082, 8.793], [2.867, 3.309, 11.165], [5.411, 3.195, 18.998], [0.669, 6.666, 11.991], [0.045, 0.598, 9.686], [9.486, 10.45, 14.641], [4.447, 2.524, 8.204], [1.002, 2.716, 5.44], [1.094, 6.61, 16.582], [7.85, 2.696, 11.991], [8.086, 0.843, 8.163], [1.337, 7.895, 9.81], [3.244, 1.565, 8.733], [6.092, 9.52, 8.009], [1.559, 4.227, 11.398], [9.304, 9.105, 8.212], [6.905, 5.936, 6.206], [1.547, 9.244, 6.044], [5.449, 5.414, 8.456], [9.769, 4.477, 8.673], [0.288, 3.91, 7.573], [2.596, 6.413, 6.167], [6.837, 10.312, 12.733], [10.462, 9.365, 5.765], [8.678, 10.144, 10.685], [6.982, 0.121, 7.179], [3.594, 6.213, 13.446], [4.152, 4.1, 10.55], [2.14, 1.703, 6.055], [9.341, 4.8, 11.779], [4.146, 7.182, 12.262], [4.805, 9.402, 8.98], [7.857, 9.764, 6.111], [8.903, 3.446, 9.598], [4.855, 6.462, 10.984], [8.753, 5.523, 7.983], [1.642, 5.239, 5.569], [4.184, 1.765, 13.322], [5.622, 3.816, 6.304], [9.032, 7.354, 6.148], [8.516, 5.862, 6.419], [7.076, 2.736, 13.408], [4.952, 2.414, 6.653], [10.174, 0.156, 11.268], [9.152, 8.893, 6.577], [4.192, 6.049, 6.148], [2.104, 0.169, 5.503], [2.278, 7.878, 5.462], [9.487, 4.816, 5.558], [2.706, 2.032, 10.17], [0.518, 9.354, 11.824], [5.515, 5.344, 6.82], [2.284, 7.912, 8.544], [5.337, 9.594, 10.517], [2.138, 6.531, 7.722], [2.01, 1.713, 7.691], [9.115, 10.456, 9.114], [1.325, 8.032, 11.396], [0.313, 5.253, 11.25], [8.192, 3.929, 10.998], [3.814, 0.082, 8.571], [1.738, 9.137, 7.648], [0.154, 5.411, 9.658], [10.314, 1.272, 12.422], [6.798, 4.703, 10.632], [4.278, 0.29, 12.651], [5.428, 9.754, 12.131], [0.465, 4.179, 5.983], [3.65, 2.209, 5.706], [5.214, 8.286, 12.817], [7.343, 10.081, 26.493], [2.095, 3.07, 26.511], [7.67, 8.358, 22.417], [2.095, 10.075, 26.498], [4.538, 6.567, 26.56], [2.372, 8.369, 22.392], [5.968, 3.07, 25.019], [9.782, 3.074, 26.557], [7.342, 3.077, 26.487], [0.722, 10.075, 25.027], [9.784, 6.577, 26.55], [3.949, 4.789, 21.01], [0.562, 10.134, 19.074], [1.161, 1.332, 20.996], [3.569, 3.053, 22.716], [5.03, 3.02, 21.181], [7.75, 4.755, 22.424], [2.095, 6.577, 26.509], [4.539, 3.065, 26.554], [0.724, 3.076, 25.036], [2.451, 4.776, 22.454], [3.882, 1.34, 20.886], [10.108, 4.825, 24.741], [5.047, 10.12, 21.185], [2.131, 8.323, 24.547], [0.987, 9.996, 22.813], [6.391, 8.435, 20.916], [6.57, 10.262, 16.482], [7.379, 8.324, 24.542], [10.335, 6.42, 21.166], [10.106, 8.326, 24.735], [6.658, 5.673, 18.138], [2.134, 4.827, 24.554], [8.637, 8.325, 26.124], [3.387, 1.318, 26.132], [7.726, 1.305, 22.415], [1.048, 6.612, 22.87], [7.381, 4.833, 24.538], [2.502, 1.338, 22.463], [4.538, 10.067, 26.557], [8.778, 6.602, 22.54], [9.784, 10.075, 26.55], [8.634, 1.325, 26.121], [7.378, 1.326, 24.535], [3.801, 6.874, 15.976], [6.201, 6.515, 22.774], [10.107, 1.328, 24.737], [4.851, 1.318, 24.736], [4.992, 4.214, 15.736], [6.267, 10.092, 22.89], [4.856, 4.821, 24.744], [3.387, 8.317, 26.133], [6.27, 3.076, 22.862], [1.019, 8.134, 18.466], [8.634, 4.825, 26.124], [10.337, 10.192, 21.103], [5.969, 10.071, 25.024], [1.024, 3.091, 22.878], [3.858, 8.401, 20.896], [9.146, 4.749, 20.865], [2.131, 1.33, 24.547], [4.855, 8.319, 24.742], [3.862, 1.635, 14.906], [7.344, 6.576, 26.503], [10.148, 6.671, 19.098], [0.725, 6.576, 25.032], [5.974, 6.571, 25.03], [3.39, 4.818, 26.137], [10.346, 3.047, 21.131], [1.139, 4.808, 20.945], [3.566, 6.631, 22.601], [1.412, 5.102, 14.61], [6.548, 4.592, 20.8], [10.138, 3.046, 14.705], [6.657, 0.541, 18.262], [6.412, 1.302, 20.893], [7.352, 3.474, 16.843], [5.525, 2.593, 13.047], [0.095, 2.695, 18.973], [0.23, 4.757, 16.171], [2.591, 3.193, 16.911], [2.223, 6.858, 14.822], [9.058, 5.543, 15.819], [7.572, 10.211, 14.602], [7.434, 1.608, 14.553], [9.154, 1.332, 20.889], [5.173, 10.131, 18.965], [4.305, 2.649, 16.547], [2.826, 6.974, 18.758], [2.871, 8.12, 11.847], [0.37, 1.358, 14.455], [3.029, 2.637, 12.63], [2.53, 9.078, 17.266], [7.139, 4.023, 18.882], [9.077, 8.356, 20.64], [0.338, 1.129, 16.617], [3.542, 10.072, 22.676], [1.234, 1.382, 18.252], [8.008, 9.92, 18.944], [4.929, 6.649, 21.167], [6.947, 5.001, 15.8], [8.47, 7.953, 18.764], [8.835, 3.046, 22.665], [3.979, 7.913, 17.628], [9.718, 8.541, 17.493], [8.82, 10.015, 22.571], [1.123, 8.218, 20.72], [7.347, 4.167, 14.102]]}, "structure_after_r2SCAN": {"cell_angstrom": [10.5, 10.5, 32.0], "elements": "Si O O Si O O O O O O O O O O Si O O O O Si O Si O Si O O O Si O O Si O Si Si O O O O O Si O O Si Si Si Si Si O O O O O O Si Si O O O Si Si Si Si O O O O O O Si Si O O O O Hf O O Hf Hf O O Hf O O O O O Hf Hf O O Hf Hf O O Hf O O O O O Hf O O O Hf Hf Hf O O Hf O O O Hf O O O O O O O O Hf O Hf Hf Hf Hf O O O O O O O O Hf Hf Hf Hf O O O O O Te O O O O Te O Te O Te O O O Te O O Te O O Te O O O Te O Te Te Te O Te O O O O", "tags": "100111110011010010000000101011011001100100010100000110010011110011111001221221222221111112221121211121212221121212221122112211212111221212221111111111111111111111111111111111111111", "positions_angstrom": [[5.365, 5.112, 10.066], [6.033, 1.217, 6.477], [3.886, 8.082, 8.793], [2.922, 3.291, 11.173], [6.038, 2.594, 18.658], [0.626, 6.572, 11.992], [0.038, 0.574, 9.688], [9.873, 10.213, 14.762], [4.447, 2.524, 8.204], [1.002, 2.716, 5.44], [1.59, 6.138, 16.417], [7.853, 2.449, 11.757], [8.086, 0.843, 8.163], [1.323, 7.848, 9.798], [3.244, 1.565, 8.733], [6.092, 9.52, 8.009], [1.575, 4.148, 11.412], [9.304, 9.105, 8.212], [6.905, 5.936, 6.206], [1.547, 9.244, 6.044], [5.449, 5.414, 8.456], [9.769, 4.477, 8.673], [0.288, 3.91, 7.573], [2.596, 6.413, 6.167], [6.756, 10.21, 12.716], [10.462, 9.365, 5.765], [8.688, 10.057, 10.677], [6.982, 0.121, 7.179], [3.725, 5.895, 13.162], [4.167, 4.112, 10.532], [2.14, 1.703, 6.055], [9.346, 4.617, 11.768], [4.199, 7.057, 12.14], [4.805, 9.402, 8.98], [7.857, 9.764, 6.111], [8.91, 3.39, 9.514], [4.978, 6.481, 10.853], [8.753, 5.523, 7.983], [1.642, 5.239, 5.569], [4.255, 1.656, 13.323], [5.622, 3.816, 6.304], [9.032, 7.354, 6.148], [8.516, 5.862, 6.419], [7.291, 2.387, 13.274], [4.952, 2.414, 6.653], [10.189, 0.059, 11.243], [9.152, 8.893, 6.577], [4.192, 6.049, 6.148], [2.104, 0.169, 5.503], [2.278, 7.878, 5.462], [9.487, 4.816, 5.558], [2.729, 2.015, 10.181], [0.53, 9.258, 11.81], [5.515, 5.344, 6.82], [2.284, 7.912, 8.544], [5.307, 9.544, 10.517], [2.138, 6.531, 7.722], [2.01, 1.713, 7.691], [9.104, 10.443, 9.115], [1.314, 7.919, 11.387], [0.306, 5.14, 11.269], [8.198, 3.792, 10.928], [3.814, 0.082, 8.571], [1.738, 9.137, 7.648], [0.149, 5.366, 9.688], [10.287, 1.115, 12.449], [6.818, 4.602, 10.608], [4.202, 0.187, 12.633], [5.364, 9.657, 12.133], [0.465, 4.179, 5.983], [3.65, 2.209, 5.706], [5.164, 8.183, 12.804], [8.001, 9.436, 26.113], [2.753, 2.424, 26.13], [8.302, 7.746, 22.031], [2.754, 9.429, 26.118], [5.197, 5.922, 26.18], [3.006, 7.73, 22.014], [6.626, 2.425, 24.639], [10.441, 2.428, 26.176], [8.001, 2.432, 26.107], [1.381, 9.43, 24.647], [10.442, 5.932, 26.17], [4.602, 4.16, 20.663], [1.138, 9.548, 18.741], [1.796, 0.704, 20.632], [4.21, 2.411, 22.351], [5.653, 2.374, 20.83], [8.398, 4.123, 22.062], [2.753, 5.932, 26.129], [5.197, 2.419, 26.174], [1.383, 2.431, 24.656], [3.089, 4.145, 22.082], [4.506, 0.7, 20.507], [10.766, 4.179, 24.361], [5.671, 9.475, 20.794], [2.79, 7.677, 24.167], [1.645, 9.362, 22.442], [7.012, 7.816, 20.533], [7.064, 9.736, 16.039], [8.038, 7.679, 24.162], [10.964, 5.78, 20.79], [10.764, 7.681, 24.355], [7.402, 5.058, 17.967], [2.792, 4.182, 24.174], [9.296, 7.68, 25.744], [4.045, 0.672, 25.752], [8.354, 0.675, 22.039], [1.702, 5.97, 22.495], [8.039, 4.187, 24.158], [3.146, 0.692, 22.093], [5.196, 9.422, 26.177], [9.417, 5.99, 22.145], [10.442, 9.43, 26.17], [9.292, 0.68, 25.741], [8.036, 0.68, 24.155], [4.189, 6.391, 15.611], [6.838, 5.875, 22.37], [10.765, 0.683, 24.357], [5.51, 0.673, 24.355], [5.462, 3.862, 15.833], [6.903, 9.464, 22.5], [5.515, 4.176, 24.364], [4.045, 7.672, 25.752], [6.912, 2.41, 22.494], [1.591, 7.557, 18.135], [9.293, 4.179, 25.744], [10.959, 9.572, 20.745], [6.627, 9.425, 24.644], [1.68, 2.455, 22.507], [4.48, 7.756, 20.503], [9.771, 4.112, 20.496], [2.789, 0.684, 24.167], [5.513, 7.673, 24.362], [3.871, 1.567, 14.892], [8.003, 5.931, 26.123], [10.675, 6.08, 18.758], [1.384, 5.93, 24.652], [6.632, 5.926, 24.649], [4.048, 4.173, 25.757], [10.975, 2.421, 20.785], [1.769, 4.186, 20.586], [4.222, 6.006, 22.221], [1.735, 4.698, 14.431], [7.194, 3.9, 20.459], [10.553, 2.686, 14.742], [7.232, -0.024, 17.882], [7.048, 0.661, 20.487], [7.904, 2.966, 16.553], [5.698, 2.313, 13.162], [0.75, 2.108, 18.687], [0.665, 4.224, 16.012], [3.244, 2.752, 17.275], [2.496, 6.466, 14.645], [9.531, 5.084, 15.685], [7.971, 9.865, 14.284], [7.877, 1.261, 14.306], [9.777, 0.703, 20.532], [5.785, 9.528, 18.558], [4.823, 2.219, 16.505], [3.382, 6.312, 18.436], [2.864, 7.952, 11.826], [0.733, 0.982, 14.326], [3.199, 2.636, 12.618], [3.151, 8.511, 17.052], [7.809, 3.345, 18.579], [9.656, 7.811, 20.25], [1.181, 0.694, 16.349], [4.194, 9.427, 22.294], [1.949, 0.829, 18.044], [8.58, 9.357, 18.48], [5.562, 6.007, 20.778], [7.436, 4.589, 15.686], [9.048, 7.375, 18.39], [9.472, 2.416, 22.312], [4.519, 7.243, 17.312], [10.303, 7.978, 17.162], [9.46, 9.389, 22.233], [1.722, 7.583, 20.372], [7.663, 3.812, 13.948]]}, "run_times": ["melt and quench of 2 cells with the learned potential PET-MAD, 64 runs (180 atoms): 2,871 to 10,060 s each on 4 vCPUs (AMD EPYC, Intel Xeon).", "r²SCAN relaxation, 128 runs (180 atoms): 181 to 1,734 s each on 16 vCPUs (AMD EPYC, Intel Xeon).", "HSE06 single point, 4 runs (180 atoms): 1,315 to 2,470 s each on 16 vCPUs (Intel Xeon)."]}